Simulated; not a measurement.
{"film": "amorphous In–Ga–Zn oxide (In:Ga:Zn = 2:1:3)", "defect": "one H in an oxygen vacancy", "method": "Plane-wave PAW DFT in VASP 6.6.1, with the potentials In_d, Ga_d_GW, Zn, O and H, at 450 eV, in a periodic amorphous cell of about 72 metal atoms, made self-consistent at the one k-point (¼, ¼, ¼). Each run begins with a rough one in PBEsol, which in a charged cell gives a BRMIX warning, as it starts from neutral atoms. Every run is a single point at a structure that r²SCAN relaxed in our DFT code, in a cell that a learned potential had quenched. A defect's structure is a minimum from a search about one site. It needn't be the lowest there, nor its charge the stable one. The cell has one defect for about 100 O, and a uniform background cancels any charge. Its O are matched to the perfect film's by the least movement, which also names any vacant site, and a distance from the defect is from the nearest of that site and its H. r²SCAN and LAK are meta-GGAs, and HSE06 is a screened hybrid. A shift is a core electron's binding energy, as XPS sees it, less its element's mean in the perfect cell. An initial-state shift has no hole, and is that of the depth of r²SCAN's 1s level, for the metals too. A shift with the hole comes from the cost in total energy of taking an electron from one atom's O 1s, In 3d, Ga 2p or Zn 2p shell and out of the cell, while the valence electrons relax, without spin, and the atoms and the other core electrons are held. That cost less the 1s level's depth is set against its mean over eight O, or two atoms of that metal, drawn at random from the perfect cell, and the difference is added to the initial-state shift. A defect's cell is aligned with the perfect one on the levels of the half of the atoms that lie furthest from the defect. The atoms described are any hydroxyl's O, the nearest metal to any H on metal and, where electrons are trapped, the nearby metal or pair of metals whose spheres gain most s electrons in r²SCAN. Beside an H, those must also match the metals that hold the electrons in our DFT code. If that leaves no O or no metal, the most changed one is added, which is that within 4 Å whose 1s level the defect moves most, up or down. In, Ga and Zn count as bonded to O within 2.65, 2.35 and 2.5 Å, and to H within 2.45, 2.2 and 2.25, and H to O within 1.3.", "film's_making": "The film is modelled by 7 cubic, periodic and stoichiometric cells of 162 atoms, with no surface and no hydrogen of their own. A learned potential cooled each from a melt, at 10 K/ps from 1,900 to 700 K, at no pressure. 3 more of this film's cells were dropped for beginning to crystallise. r²SCAN relaxed the cells to zero pressure, though a cube keeps a shear stress of about 1 GPa, and aged them: it put a vacancy (neutral, and +2) or a proton at each O, or a hydride beside each metal atom, relaxed, undid that and relaxed again, and kept any form that was over 0.04 eV lower with no O–O or metal–metal bond. A wider search can still find lower ones. A sputtered or ALD film isn't made so, and its structure may differ.", "known_errors": "An initial-state shift can have the wrong sign beside a defect: in our first 450 or so defects, r²SCAN's hole added 0.4 to 1.0 eV at a hydroxyl, and took 0.3 to 1.0 eV from a metal with trapped electrons, 0.2 ± 0.1 from a hydride's metal and 0.1 ± 0.2 from an O beside a vacancy. Beside a charged defect that was alone, with no free carriers, the shifts would be roughly 0.2 eV higher for each positive charge and lower for each negative one, which can be 100% of them, and that isn't added. The few drawn atoms leave the zero of the shifts with a hole unsure by about 0.04 eV, or 8% of a shift of 0.5 eV. In five defects' cells, a cutoff of 600 eV or four k-points moved r²SCAN's shifts by at most 0.01 eV, or 2% of their mean size. Between gases, such shifts were within about 5% of those of PySCF with all electrons, though each metal had only two or three gases. No larger cell was tried, and no second code has repeated a film.", "lab_check": "Against hydroxyls' measured O 1s shifts in eight crystalline hydroxides and oxyhydroxides, r²SCAN's were 14% (0.16 eV) off on average, mostly too small, which passes our bar of 25%. LAK's and HSE06's were 12% off. In amorphous InGaZnO₄, ZnGa₂O₄ and ZnAl₂O₄, seven separations of O 1s from a metal's line, less the same in that metal's own oxide, were 92% (0.23 eV) off in r²SCAN, which misses that bar, though the sources themselves scatter by 0.1 to 0.3 eV. The shifts of metal–metal bonds in GaSe and InSe had the right sign and were 33% too small, but are too few for a test. No shift at a vacancy or a hydride was checked.", "series": "XPS shifts: single H atoms in oxygen vacancies in amorphous In–Ga–Zn oxide (In:Ga:Zn = 2:1:3)", "cell": {"name": "cell 1, site 143", "atoms_with_no_defect": "In24 Ga12 Zn36 O90", "side_Å": 12.56, "film's_density_g/cm³": 6.06}, "charge": "+1", "hydrogen_is": "H on metal", "metals_about_the_vacant_site_in_the_perfect_film": "InZn2", "atoms_within_4_Å_of_the_defect_or_described_below,_by_their_numbers_in_this_cell,_xyz_in_Å": "the vacant site: -1.20 0.60 0.32; H 161: 0.00 0.00 0.00; Zn 37: -0.45 0.27 -1.50; Zn 50: -0.71 -1.51 0.77; In 17: -3.02 1.49 -1.16; O 72: -2.33 -0.35 -1.72; O 159: -0.34 -0.80 2.60; O 160: -0.99 2.15 -2.02; O 85: 1.05 -2.45 1.12; Zn 70: -0.13 1.07 3.11; O 99: -1.30 -2.64 -0.75; O 122: -2.89 3.11 0.03; Ga 33: 1.71 -1.11 2.36; In 22: -2.75 2.71 2.04; O 126: -2.69 -1.95 1.39; O 114: -2.52 1.03 3.16; O 103: 1.80 0.75 2.65; O 75: -0.51 2.89 2.60; O 79: 0.23 -0.15 -3.32; O 83: 2.65 0.21 -2.01; O 113: -4.62 0.39 -0.11; Zn 59: 1.70 -1.33 -2.70; In 0: -3.41 -1.95 -0.65; Zn 64: 0.91 3.28 1.32; In 11: -3.43 -0.82 2.93; Zn 46: -0.72 -2.62 -2.57; O 136: 2.73 2.60 0.68; Zn 43: 1.70 -3.48 -0.42; O 81: 1.23 -3.05 -2.25", "atoms": [{"line": "O 1s of atom 83", "is": "the most changed O within 4 Å", "neighbours_(and_how_many_O_each_metal_has)": "Zn at 1.94 Å (4 O), In at 2.15 Å (5 O), Zn at 2.16 Å (5 O), In at 2.24 Å (5 O)", "from_the_defect_Å": 3.34, "in_the_perfect_film": "Zn at 1.88 Å (3 O), Zn at 2.07 Å (4 O), In at 2.24 Å (6 O), In at 2.39 Å (6 O)", "moved_from_there_Å": 0.89, "initial-state_shift_in_r²SCAN_eV": -0.13, "of_which_the_change_from_the_perfect_film_eV": -0.72, "shift_with_the_hole_eV": {"r²SCAN": -0.32, "LAK": -0.33, "HSE06": -0.31}}, {"line": "Zn 2p of atom 37", "is": "the nearest metal to an H on metal", "neighbours": "O at 1.98, 2.00 and 2.02 Å; H at 1.59 Å; nearest metal In at 2.87 Å", "from_the_defect_Å": 1.59, "in_the_perfect_film": "O at 1.85, 1.88 and 2.09 Å; nearest metal In at 2.94 Å", "moved_from_there_Å": 1.16, "initial-state_shift_in_r²SCAN_eV": 0.75, "of_which_the_change_from_the_perfect_film_eV": -0.5, "shift_with_the_hole_eV": {"r²SCAN": 0.44, "LAK": 0.42, "HSE06": 0.45}}], "other_atoms_within_4_Å": {"columns": "the atom (and its neighbours), its distance from the defect in Å, its initial-state shift in r²SCAN, and the change in that from the perfect film, in eV", "rows": ["Zn 50 (4 O and 1 H, was 5 O) 1.84 -0.13 0.41", "In 17 (5 O, was 6 O) 2.51 0.21 -0.07", "O 72 (In3Zn) 2.52 -0.16 -0.12", "O 159 (InGaZn2, was In2Zn2) 2.74 -0.62 0.06", "O 160 (In2Zn2, was In3Zn2) 2.82 0.17 -0.21", "O 85 (GaZn3) 2.89 -0.04 -0.09", "Zn 70 (5 O) 3.02 -0.79 0.04", "O 99 (In2Zn2, was InZn3) 3.04 -0.74 0.28", "O 122 (In2Zn, was In3Zn) 3.04 0.31 0.08", "Ga 33 (5 O, was 4 O) 3.12 -0.38 -0.20", "In 22 (5 O) 3.13 0.19 0.10", "O 126 (In3Zn) 3.14 0.14 0.25", "O 114 (In3Zn) 3.16 -0.06 0.53", "O 103 (InGaZn) 3.28 -0.63 -0.40", "O 75 (InZn3) 3.30 0.04 0.06", "O 79 (InZn3) 3.33 0.51 0.34", "O 113 (In2Ga, was In3Ga) 3.45 0.36 -0.12", "Zn 59 (4 O) 3.46 0.09 -0.20", "In 0 (6 O) 3.51 0.14 0.08", "Zn 64 (4 O) 3.56 0.07 -0.05", "In 11 (5 O, was 6 O) 3.71 0.14 0.32", "Zn 46 (4 O) 3.74 -0.12 -0.08", "O 136 (In2GaZn) 3.83 0.23 -0.25", "Zn 43 (4 O, was 5 O) 3.89 -0.39 0.04", "O 81 (Zn4, was InZn3) 3.98 -0.37 0.36"]}, "initial-state_shifts_in_r²SCAN_of_the_cell's_89_O": {"mean_change_from_the_perfect_film_of_the_15_within_4_Å_eV": 0.0, "greatest_eV": {"here": 0.65, "at_the_same_sites_in_the_perfect_film": 0.59}, "number_over_+0.8_eV": {"here": 0, "at_the_same_sites_in_the_perfect_film": 0}}, "rough_addition_to_the_shifts_beside_the_defect_if_it_were_alone,_with_no_background_or_free_carriers,_as_a_point_charge_in_the_film's_calculated_static_permittivity_eV": 0.18, "mean_seconds_for_one_hole_on_16_vCPUs,_with_the_last_two_starting_from_r²SCAN's_orbitals": {"the start in PBEsol": 306, "r²SCAN": 456, "LAK": 500, "HSE06": 2833}, "run_times": ["r²SCAN ground state, with core levels and field gradients, in VASP, 2 runs (162 atoms): 699 to 709 s each on 16 vCPUs (AMD EPYC).", "single points with a core hole in r²SCAN, then LAK, then HSE06, in VASP, 2 runs (162 atoms): 3,751 to 4,442 s each on 16 vCPUs (AMD EPYC, Intel Xeon).", "LAK ground state, with core levels and field gradients, in VASP (162 atoms): 737 s on 16 vCPUs (Intel Xeon).", "HSE06 ground state, with core levels and field gradients, in VASP (162 atoms): 3,572 s on 16 vCPUs (AMD EPYC)."]}